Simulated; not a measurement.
{"fragment": "CH3CH2CHC", "formula": "C4H6", "face": "CsCl-type RuSi(110)", "about": "Part of a network of reactions for the thermal atomic layer deposition of RuSi on itself. The slab was cut from the crystal at rev-vdW-DF2's lattice (a = 2.931 Å), and is 6.3 Å thick, with its lowest 50% of atoms held and Ru and Si outermost. In rev-vdW-DF2 it had the lowest surface energy of 8 endings of 5 low-index faces that aren't polar, each in its smallest cell, at chemical potentials midway between those of the film's equilibria with its two neighbouring solids. In rev-vdW-DF2's tests of this slab with Cl, CO and an adatom, a finer k-mesh than the energies' moved an energy of adsorption by up to 0.03 eV (1.5%), a wider cell (where the site was the same) by 0.02 eV (1.1%), and more held layers by 0.04 eV (2.2%), where the percentages are of those energies' mean size. The film is taken to be this form of the crystal, though it may grow in another, or be amorphous.", "method": "Plane-wave PAW DFT. rev-vdW-DF2 made the structures and vibrations, from starts that learned potentials proposed, and r²SCAN+rVV10, optB88-vdW and RPBE are single points on those structures. optB88-vdW is close kin to rev-vdW-DF2, so their agreement shows little, and RPBE has no dispersion, so it binds large fragments too weakly. A star marks what is adsorbed. Each fragment is alone in its cell on a clean face, where a film that grows is crowded and rough. Energies are electronic, with no zero-point energy unless they say so. The slab is Ru32Si32, with its lowest 32 atoms held, in a cell of 0.97 nm² by 25 Å, with a dipole correction. Its k-mesh is 2×2 shifted for structures and 3×3 for energies, which are extrapolated from a Gaussian smearing of 0.2 eV. Each energy had a search for lower electronic states. rev-vdW-DF2's also tested for a magnet, and the other methods have spin only where it found one. Free molecules and solids were relaxed in rev-vdW-DF2 too, in cells and meshes of their own, and each method has one cutoff for them and the slab. Atoms count as bonded within 1.22 times the sum of their covalent radii plus 0.1 Å, and hollows of different stacking aren't told apart. Wavenumbers are with the slab held still, so by the reduced mass the stretch of a bond to one of its atoms is too low, by up to about half where that atom is much the lighter.", "search": "The learned potential PET-MAD relaxed 112 starts, which were made by docking it at random sites. It then tried 64 changes to the lowest. Another learned potential relaxed 144 more starts. DFT relaxed 5 of the proposed structures.", "known_errors": ["Against 9 binding energies of H, O and small molecules on Ru, Rh and Ir, derived from measurements, the mean absolute error was 0.33 eV (29% of the mean size) in rev-vdW-DF2, 0.49 (43%) in r²SCAN+rVV10, 0.33 (29%) in optB88-vdW and 0.29 (25%) in RPBE. In rev-vdW-DF2, all of them were too strong. RPBE's error is mostly that of NH₃ and two alkanes, which it binds too weakly or not at all. In rev-vdW-DF2, 7 differences between them of over 0.2 eV (0.61 on average) were 25% off, and 100% had the right sign. So rev-vdW-DF2 missed our pass mark (0.2 eV and 25%, with differences under 50% off and 85% right in sign). Trends between faces are barely tested. No measured case had a halogen, a precursor or a large ligand, or was on Mo or a compound.", "A random 75 early fragments were searched again, about three times as hard and from another seed. In rev-vdW-DF2 that found a state over 0.1 eV lower (3% of a mean formation energy) in 6 of them, by at most 0.8 eV. The larger ones among them had had about 50 to 65 starts on PET-MAD, where later ones have 112."], "formation_energy_eV": {"reaction": "4 CH4(g) → CH3CH2CHC* + 5 H2(g)", "rev-vdW-DF2": 3.17, "r²SCAN+rVV10": 3.57, "optB88-vdW": 3.17, "RPBE": 4.56, "range": "1.39 eV, 38% of their mean size (0.40 eV without RPBE)", "signs": "agree"}, "in_rev-vdW-DF2": {"bonded": "C to 2 Ru and 1 Si; C to 1 Ru", "bonds_to_the_slab_Å": {"C1–Si(s)": [1.84], "C1–Ru(s)": [2.08, 2.15], "C2–Ru(s)": [2.32]}, "own_bonds_Å": {"C1–C2": 1.4, "C2–C4": 1.51, "C4–C7": 1.53}, "bader_charge_e": -1.02, "bader_charges_e": {"C1": -1.03, "C2": -0.08, "C4": 0.06, "C7": 0.03}, "work_function_eV": {"clean": 5.14, "with_it": 4.68}, "d_band_centre_of_the_bonded_atoms_when_clean_eV": -1.33, "largest_move_of_a_slab_atom_Å": 0.31, "wavenumbers_cm-1": "66 75 157 210 236 263 390 458 515 618 760 815 879 1009 1041 1088 1223 1238 1285 1352 1392 1409 1429 1436 2880 2893 2931 2973 2987 3011", "poses_and_their_eV_above_it_on_the_structures_mesh": [["C to 2 Ru and 1 Si; C to 1 Ru", 0.0], ["C to 2 Ru and 1 Si; C to 1 Ru", 0.03], ["C to 2 Ru and 1 Si; C to 1 Ru", 0.05], ["C to 1 Ru and 2 Si; C to 1 Ru", 0.7]], "structure_Å": "C1 0.00 0.00 1.10; C2 -0.03 -0.99 2.10; H3 0.93 -1.32 2.51; C4 -1.20 -1.25 3.02; H5 -1.04 -0.63 3.93; H6 -2.13 -0.87 2.57; C7 -1.36 -2.71 3.43; H8 -0.42 -3.11 3.84; H9 -1.64 -3.33 2.56; H10 -2.14 -2.82 4.20; Si(s) -1.28 0.83 0.08; Ru(s) -0.07 -1.79 -0.08; Ru(s) 1.59 0.57 -0.10"}, "run_times": ["a search for a fragment's poses with the learned potential PET-MAD (74 atoms): 290 s on 16 vCPUs (AMD EPYC).", "relaxations with a learned potential, and not DFT (74 atoms): 31 s on one shared H100.", "rev-vdW-DF2 relaxation of a slab, 6 runs (64 to 74 atoms): 22 to 137 s each on 16 vCPUs (AMD EPYC).", "rev-vdW-DF2 single point on a slab, with a search for lower electronic states, 3 runs (64 to 74 atoms): 13 to 229 s each on 16 vCPUs (AMD EPYC).", "r²SCAN+rVV10 single point on a slab, with a search for lower electronic states, 2 runs (64 to 74 atoms): 79 to 133 s each on 16 vCPUs (AMD EPYC, Intel Xeon).", "optB88-vdW single point on a slab, with a search for lower electronic states, 2 runs (64 to 74 atoms): 22 to 39 s each on 16 vCPUs (AMD EPYC).", "RPBE single point on a slab, with a search for lower electronic states, 2 runs (64 to 74 atoms): 19 to 56 s each on 16 vCPUs (AMD EPYC, Intel Xeon).", "rev-vdW-DF2 force constants of an adsorbate by finite differences in the DFT code, 2 runs (74 atoms): 259 to 315 s each on 16 vCPUs (AMD EPYC)."]}